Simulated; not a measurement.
{"fragment": "CH3N", "formula": "CH3N", "face": "D0₂₃-ZrAl₃(110)", "about": "Part of a network of reactions for the thermal atomic layer deposition of ZrAl3 on itself. The slab was cut from the crystal at rev-vdW-DF2's lattice (a = 4.007, c = 17.296 Å), and is 8.6 Å thick, with its lowest 57% of atoms held and Al outermost. In rev-vdW-DF2 it had the lowest surface energy of 26 endings of 5 low-index faces that aren't polar, each in its smallest cell, at chemical potentials midway between those of the film's equilibria with its two neighbouring solids. In rev-vdW-DF2's tests of this slab with Cl, CO and an adatom, a finer k-mesh than the energies' moved an energy of adsorption by up to 0.03 eV (1.9%), a wider cell (where the site was the same) by 0.01 eV (0.7%), and more held layers by 0.05 eV (3.6%), where the percentages are of those energies' mean size. The film is taken to be this form of the crystal, though it may grow in another, or be amorphous.", "method": "Plane-wave PAW DFT. rev-vdW-DF2 made the structures and vibrations, from starts that learned potentials proposed, and r²SCAN+rVV10, optB88-vdW and RPBE are single points on those structures. optB88-vdW is close kin to rev-vdW-DF2, so their agreement shows little, and RPBE has no dispersion, so it binds large fragments too weakly. A star marks what is adsorbed. Each fragment is alone in its cell on a clean face, where a film that grows is crowded and rough. Energies are electronic, with no zero-point energy unless they say so. The slab is Al66Zr18, with its lowest 48 atoms held, in a cell of 1.47 nm² by 25 Å, with a dipole correction. Its k-mesh is 2×2 shifted for structures and 3×3 shifted for energies, which are extrapolated from a Gaussian smearing of 0.2 eV. Each energy had a search for lower electronic states. rev-vdW-DF2's also tested for a magnet, and the other methods have spin only where it found one. Free molecules and solids were relaxed in rev-vdW-DF2 too, in cells and meshes of their own, and each method has one cutoff for them and the slab. Atoms count as bonded within 1.22 times the sum of their covalent radii plus 0.1 Å, and hollows of different stacking aren't told apart. Wavenumbers are with the slab held still, so by the reduced mass the stretch of a bond to one of its atoms is too low, by up to about half where that atom is much the lighter.", "search": "The learned potential PET-MAD relaxed 40 starts, which were made by docking it at random sites. It then tried 16 changes to the lowest. Another learned potential relaxed 96 more starts. DFT relaxed 2 of the proposed structures.", "known_errors": ["Against 9 binding energies of H, O and small molecules on Ru, Rh and Ir, derived from measurements, the mean absolute error was 0.33 eV (29% of the mean size) in rev-vdW-DF2, 0.49 (43%) in r²SCAN+rVV10, 0.33 (29%) in optB88-vdW and 0.29 (25%) in RPBE. In rev-vdW-DF2, all of them were too strong. RPBE's error is mostly that of NH₃ and two alkanes, which it binds too weakly or not at all. In rev-vdW-DF2, 7 differences between them of over 0.2 eV (0.61 on average) were 25% off, and 100% had the right sign. So rev-vdW-DF2 missed our pass mark (0.2 eV and 25%, with differences under 50% off and 85% right in sign). Trends between faces are barely tested. No measured case had a halogen, a precursor or a large ligand, or was on Mo or a compound.", "A random 75 early fragments were searched again, about three times as hard and from another seed. In rev-vdW-DF2 that found a state over 0.1 eV lower (3% of a mean formation energy) in 6 of them, by at most 0.8 eV. The larger ones among them had had about 50 to 65 starts on PET-MAD, where later ones have 112."], "formation_energy_eV": {"reaction": "CH4(g) + NH3(g) → CH3N* + 2 H2(g)", "rev-vdW-DF2": -0.11, "r²SCAN+rVV10": 0.03, "optB88-vdW": -0.25, "RPBE": 0.68, "range": "0.93 eV, 348% of their mean size (0.28 eV without RPBE)", "signs": "differ, but only by RPBE's"}, "in_rev-vdW-DF2": {"bonded": "N to 2 Al and 1 Zr", "bonds_to_the_slab_Å": {"N5–Al(s)": [1.88, 1.88], "N5–Zr(s)": [2.41]}, "own_bonds_Å": {"C1–H2": 1.1, "C1–H3": 1.1, "C1–H4": 1.1, "C1–N5": 1.48}, "bader_charge_e": -1.56, "bader_charges_e": {"C1": 0.32, "H2": -0.01, "H3": -0.01, "H4": -0.01, "N5": -1.84}, "work_function_eV": {"clean": 4.21, "with_it": 4.1}, "d_band_centre_of_the_bonded_atoms_when_clean_eV": 1.24, "largest_move_of_a_slab_atom_Å": 0.16, "wavenumbers_cm-1": "146 159 225 284 355 563 1019 1084 1106 1392 1432 1434 2871 2929 2932", "poses_and_their_eV_above_it_on_the_structures_mesh": [["N to 2 Al and 1 Zr", 0.0], ["N to 2 Al and 1 Zr", 0.05]], "structure_Å": "C1 0.00 0.00 1.86; H2 -0.17 -1.08 2.04; H3 1.07 0.19 2.04; H4 -0.58 0.58 2.60; N5 -0.37 0.37 0.48; Zr(s) 0.69 -0.68 -1.42; Al(s) -2.01 -0.21 -0.25; Al(s) 0.18 2.01 -0.25"}, "run_times": ["a search for a fragment's poses with the learned potential PET-MAD (89 atoms): 241 s on 16 vCPUs (Intel Xeon).", "relaxations with a learned potential, and not DFT (89 atoms): 22 s on one shared H100.", "rev-vdW-DF2 relaxation of a slab, 3 runs (84 to 89 atoms): 34 to 128 s each on 16 vCPUs (Intel Xeon).", "rev-vdW-DF2 single point on a slab, with a search for lower electronic states, 3 runs (84 to 89 atoms): 63 to 413 s each on 16 vCPUs (AMD EPYC, Intel Xeon).", "r²SCAN+rVV10 single point on a slab, with a search for lower electronic states, 2 runs (84 to 89 atoms): 99 to 115 s each on 16 vCPUs (AMD EPYC).", "optB88-vdW single point on a slab, with a search for lower electronic states, 2 runs (84 to 89 atoms): 56 to 92 s each on 16 vCPUs (AMD EPYC, Intel Xeon).", "RPBE single point on a slab, with a search for lower electronic states, 2 runs (84 to 89 atoms): 31 to 71 s each on 16 vCPUs (AMD EPYC, Intel Xeon).", "rev-vdW-DF2 force constants of an adsorbate by finite differences in the DFT code (89 atoms): 383 s on 16 vCPUs (AMD EPYC)."]}